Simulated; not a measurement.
{"formula": "RhCu2Zn6", "space_group": "C2/m", "property": "plasma frequency and Fermi velocity", "method": {"name": "r²SCAN", "program": "The DFT code and BoltzTraP2 26.3.1", "known_error": "In our tests on 28 metals, its plasma frequencies missed the measured ones by 13% in the median and were mostly too high, most of all in the magnets Fe and FeSn, at 1.7 and 2.6 times the measured."}, "notes": ["BoltzTraP2 interpolated the bands from 1214 irreducible k-points. The sums over the Fermi surface are at 300 K, without spin–orbit coupling. The plasma frequency is Drude's, unscreened. All electrons are taken to have one mean free path λ, which isn't calculated. Correlations that make electrons heavier are left out."], "values": {"plasma_frequency_eV": 6.29, "rms_fermi_velocity_1e5_m_per_s": 8.7, "resistivity_times_mean_free_path_1e-16_ohm_m2": 11.5, "lowest_plasma_frequency_eV": 5.67, "highest_plasma_frequency_eV": 7.29, "resistivity_times_mean_free_path_along_best_axis_1e-16_ohm_m2": 8.53, "resistivity_times_mean_free_path_along_worst_axis_1e-16_ohm_m2": 14.0}, "structure": {"cell": {"a": 8.269, "b": 3.785, "c": 7.947, "beta": 107.75}, "sites": [["Rh", "2a", 0, 0, 0], ["Cu", "4i", 0.323, 0, 0.773], ["Zn", "4i", 0.0057, 0, 0.3274], ["Zn", "4i", 0.333, 0, 0.4409], ["Zn", "4i", 0.3375, 0, 0.1054]], "relaxed_in": "r²SCAN", "starting_structure": "a calculated one from the Alexandria database"}, "ground_state": {"method": "r²SCAN", "program": "dft", "energy_above_hull_meV_per_atom": 78, "magnetic_order": "none"}, "notes_on_the_results": {"notes": ["The plasma frequency is 7.29 eV at 6° from [10−1], 5.78 along b and 5.67 at 8° from [101], with a root mean square of 6.29. On their own k-mesh, these sums have 0.26 states per eV and atom at the Fermi level.", "The resistivity times λ is 8.53 × 10⁻¹⁶ Ω m² at 6° from [10−1], 13.8 at 8° from [101] and 14.0 along b, with a harmonic mean of 11.5."]}, "run_times": {"this_property": ["r²SCAN single point with band energies, 5 runs (9 atoms, 384 k-points): from 11 s (bands at 163 k-points) to 24 s (bands at 1,214 k-points) on 16 vCPUs (AMD EPYC), summing to 76 s.", "BoltzTraP2, band interpolation and Boltzmann transport, 3 runs (9 atoms, 6 bands): from 15 s (163 irreducible k-points) to 17 s (1,214 irreducible k-points) on 4 vCPUs (AMD EPYC), summing to 47 s.", "Together these used 23 vCPU-minutes."]}}